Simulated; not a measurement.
{"formula": "K2LiFeH6", "space_group": "P-3m1", "property": "a calculation that gave no result", "of": {"calculation": "magnetocrystalline anisotropy", "settings": {"functional": "r2SCAN", "self-consistent": false}}, "method": {"name": "magnetocrystalline anisotropy, for the crystal as relaxed in r²SCAN", "program": "dft"}, "notes": ["The remaining notes are on the crystal's structure and ground state.", "r²SCAN can choose the wrong magnetic order, or give one to a crystal that really has none."], "caution": "The crystal's structure or ground state is in some doubt; see the notes after the results.", "structure": {"cell": {"a": 5.619, "c": 4.785}, "sites": [["K", "2d", "1/3", "2/3", 0.276], ["Li", "1a", 0, 0, 0], ["Fe", "1b", 0, 0, 0.5], ["H", "6i", 0.1326, 0.8674, 0.7009]], "relaxed_in": "r²SCAN", "starting_structure": "a calculated one, made by putting other elements into a structure from the Materials Project or the Crystallography Open Database and relaxing it with the learned potential PET-OMat"}, "ground_state": {"method": "r²SCAN", "program": "dft", "energy_above_hull_meV_per_atom": 0, "magnetic_order": "antiferromagnetic"}, "notes_on_the_results": {"notes": ["The anisotropy is not settled, since second variation couldn't be solved, and self-consistent runs alone aren't made for an order of so low a symmetry. The finest k-mesh has 45 points, with a smearing of 0.05 eV.", "The remaining notes are on the crystal's structure and ground state.", "In its magnetic order, a distortion strains the crystal by up to 0.5% and shifts atoms by up to 0.03 Å, which is averaged out in the structure that is given.", "Without a U, the gap in r²SCAN of a compound with moments on an open d shell can be several times too narrow."]}, "run_times": {"this_calculation": ["r²SCAN single point with force-theorem magnetic anisotropy, stopped by an error (20 atoms, 45 k-points, spin-polarised): 25 s on 16 vCPUs (Intel Xeon).", "r²SCAN single point (20 atoms, 45 k-points, spin-polarised): 56 s on 4 vCPUs (Intel Xeon).", "pymatgen, Ewald sums of magnetic dipoles: 1 s on 4 vCPUs (AMD EPYC).", "Together these used 10 vCPU-minutes."]}}